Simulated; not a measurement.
{"formula": "Y3CF3", "space_group": "R-3", "property": "band gap", "method": {"name": "HSE06, without phonons or spin–orbit coupling", "program": "dft", "known_error": "In our tests HSE06 left no gap in two magnets that are measured to have one of about 1 eV or more."}, "notes": ["The calculation keeps the crystal's symmetry, so it could miss a gap that needs orbitals or charges to order, or atoms to pair.", "The remaining notes are on the crystal's structure and ground state.", "Without a U, r²SCAN can turn an insulating oxide or halide with moments into a metal."], "caution": "Some of these results are doubtful; see the notes after them.", "structure": {"cell": {"a": 6.369, "c": 19.085}, "sites": [["Y", "18f", 0.0005, 0.3588, 0.4264], ["C", "6c", 0, 0, 0.167], ["F", "18f", 0.0073, 0.3078, 0.6289]], "relaxed_in": "r²SCAN", "starting_structure": "a calculated one from the Alexandria database"}, "values": {"band_gap_eV": 0.0}, "ground_state": {"method": "r²SCAN", "program": "dft", "energy_above_hull_meV_per_atom": 90, "band_gap_eV": 0.0, "magnetic_order": "ferromagnetic", "kind_of_order_is_decided_in_this_method": false}, "notes_on_the_results": {"notes": ["It isn't counted as a half-metal in HSE06: the minority spin has a gap of 1.51 eV, but the Fermi level lies at or beyond its upper edge.", "HSE06's run for the gap ends with other moments than the ground state's: the net moment per formula unit goes from 0.27 to 1.00 μB.", "The remaining notes are on the crystal's structure and ground state.", "DFT often gives a metal weak moments that the real one lacks, so this one's may not be real."]}, "run_times": {"this_property": ["HSE06 single point with band energies (14 atoms, 81 k-points, bands at 8 k-points, spin-polarised): 70 s on 16 vCPUs (AMD EPYC)."]}}